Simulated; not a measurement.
{"formula": "YVF7", "space_group": "P2_1/c", "property": "band gap", "method": {"name": "HSE06, without phonons or spin–orbit coupling", "program": "dft", "known_error": "In our tests on 44 magnetic insulators of 3d metals, HSE06 missed the measured gap, mostly an edge of absorption, by 0.7 eV on average, and was usually too wide."}, "notes": ["Excitations within a partly filled d shell can absorb light far below this gap.", "Coordinates of k are in the reciprocal axes of the conventional cell.", "The remaining notes are on the crystal's structure and ground state.", "r²SCAN+U can choose the wrong magnetic order, or give one to a crystal that really has none.", "A U can give moments to a compound with one d electron that really has none, as it does the metal SrVO₃, and VO₂, whose ions really pair."], "caution": "The crystal's structure or ground state is in some doubt; see the notes after the results.", "structure": {"cell": {"a": 8.703, "b": 5.419, "c": 11.654, "beta": 117.06}, "sites": [["Y", "4e", 0.1919, 0.2412, 0.2693], ["V", "4e", 0.2734, 0.7468, 0.0448], ["F", "4e", 0.0308, 0.589, 0.7291], ["F", "4e", 0.0435, 0.7411, 0.9533], ["F", "4e", 0.2527, 0.5472, 0.1691], ["F", "4e", 0.2684, 0.0242, 0.1374], ["F", "4e", 0.2858, 0.038, 0.4568], ["F", "4e", 0.2937, 0.5523, 0.4232], ["F", "4e", 0.4945, 0.2347, 0.3616]], "relaxed_in": "r²SCAN+U (U = 1 eV on V)", "starting_structure": "a guess, made by putting other elements into another crystal's structure, and relaxing or resizing it with learned potentials"}, "values": {"band_gap_eV": 3.35, "gap_type": "direct", "valence_top_at": "zone-boundary point k = (0.5, 0.5, 0)", "conduction_bottom_at": "zone-boundary point k = (0.5, 0.5, 0)", "least_direct_gap_eV": 3.35, "sizes_of_the_largest_moments_within_atomic_spheres_μB": {"V": 0.77}}, "ground_state": {"method": "r²SCAN+U", "program": "dft", "energy_above_hull_meV_per_atom": 0, "band_gap_eV": 1.41, "magnetic_order": "ferromagnetic", "kind_of_order_is_decided_in_this_method": false}, "notes_on_the_results": {"notes": ["Both edges belong to the majority spin.", "The valence bands are as high at the zone-boundary point k = (0, 0.5, 0), to within 0.01 eV.", "The conduction bands are as low at Γ, to within 0.01 eV.", "The remaining notes are on the crystal's structure and ground state.", "The magnetic order is undecided, since the lowest states are too close to rank with confidence.", "The gap depends on the order: in r²SCAN+U and on the same k-points, another state, with opposed spins and no net moment, has a gap that is 0.11 eV wider."]}, "run_times": {"this_property": ["HSE06 single point with band energies (36 atoms, 18 k-points, bands at 7 k-points, spin-polarised): 1.9 min on 16 vCPUs (AMD EPYC)."]}}